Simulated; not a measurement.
{"formula": "K2Tl2OsO6", "space_group": "C2/m", "property": "relaxed structure and formation energy", "method": {"name": "r²SCAN", "program": "our DFT code", "known_error": "On oxides and halides in our tests, it missed measured formation enthalpies by 0.07 eV per atom and volumes by 1% on average. Its competing phases and elements may have used any of our builds. Put on one zero, their energies agreed within 0.13 meV per atom in nine of ten, but about one magnetic run in fifty ended in another state."}, "notes": ["A learned potential took the relaxation's first steps, and DFT finished it. No distortion of lower symmetry was looked for, except any that an order of spins or orbitals brings, so the crystal may be unstable against one.", "The values with spin–orbit coupling rest on a further run, with no atom moved. All the others leave it out. In our tests on six compounds, our DFT code and VASP differed by 0.01 eV per atom on average in the coupling's effect on the formation energy.", "The hull is built from a list of measured and predicted phases of these elements, in the same method. Most of those were relaxed by a learned potential and then loosely by DFT, which in a few left the potential's cell as it was.", "In our tests the cohesive energies of 22 transition metals missed by 0.4 eV per atom on average, and a compound carries its elements' errors in proportion.", "Without spin–orbit coupling, which lowers free atoms of Tl, Pb, Bi and Po, the cohesive energy is too high.", "A label such as O1 counts that element's sites, in the structure's order.", "The formation energy is relative to bcc K, hcp Tl, hcp Os and O₂ molecules.", "Our list of phases has no other structure of this formula, so none was compared."], "caution": "Some of these results are doubtful; see the notes after them.", "values": {"formation_energy_eV_per_atom": -1.242, "energy_above_hull_meV_per_atom": 36, "cohesive_energy_eV_per_atom": 4.06, "band_gap_eV": 0.67, "gap_is_direct": false, "least_direct_gap_eV": 0.79, "density_g_per_cm3": 6.26, "volume_Å3_per_atom": 18.65, "magnetic_order": "none", "formation_energy_with_spin_orbit_eV_per_atom": -1.216, "band_gap_with_spin_orbit_eV": 0.6, "least_direct_gap_with_spin_orbit_eV": 0.67, "dimensions_of_bonding": 3, "is_polar": false, "nearest_neighbours_Å": {"Os–O": 1.84, "Tl–O": 2.48, "K–O": 2.64}, "neighbours": {"K": "6 O (2 at 2.64, 2 at 2.72 and 2 at 2.78 Å)", "Tl": "4 O (2 at 2.48 and 2 at 2.57 Å) [TlO₄, all to one side, with angles of 63, 91, 102 and 160°]", "Os": "6 O (4 at 1.84 and 2 at 1.92 Å) [OsO₆ octahedron]", "O1": "1 Os at 1.92 Å, 2 Tl at 2.48 Å and 2 K at 2.78 Å", "O2": "1 Os at 1.84 Å, 1 Tl at 2.57 Å and 2 K at 2.64 and 2.72 Å"}, "shortest_distances_of_other_pairs_Å": {"K–K": 3.34, "Tl–Tl": 3.49, "Tl–Os": 3.5, "K–Tl": 3.61, "K–Os": 3.67}, "lowest_mixture_of_other_formulas": [{"formula": "K2OsO5", "space_group": "P6_3/m", "share_of_atoms": 0.364, "formation_energy_eV_per_atom": -1.501, "structure_is_from": "the Materials Project"}, {"formula": "Tl4O3", "space_group": "P2_1/m", "share_of_atoms": 0.318, "formation_energy_eV_per_atom": -0.727, "structure_is_from": "the Materials Project"}, {"formula": "K2OsO4", "space_group": "Amm2", "share_of_atoms": 0.318, "formation_energy_eV_per_atom": -1.574, "structure_is_from": "our own calculations"}], "energy_above_that_mixture_meV_per_atom": 36}, "structure": {"cell": {"a": 6.536, "b": 10.741, "c": 6.057, "beta": 105.24}, "sites": [["K", "4g", 0, 0.3446, 0], ["Tl", "4h", 0, 0.1624, 0.5], ["Os", "2a", 0, 0, 0], ["O", "4i", 0.1673, 0, 0.7818], ["O", "8j", 0.1699, 0.1217, 0.1689]], "relaxed_in": "r²SCAN", "before_relaxation": {"source": "a calculated one from the Alexandria database", "space_group": "C2/m", "cell": {"a": 6.613, "b": 10.986, "c": 6.178, "beta": 104.72}, "sites": [["K", "4g", 0, 0.3432, 0], ["Tl", "4h", 0, 0.1583, 0.5], ["Os", "2a", 0, 0, 0], ["O", "4i", 0.1702, 0, 0.7844], ["O", "8j", 0.1687, 0.1209, 0.1682]]}}, "notes_on_the_results": {"notes": ["With a gap as narrow as this crystal's, r²SCAN can put the wrong valley lowest, as it does in Ge.", "Through its 4 O, Tl shares edges with 1 Tl and 2 Os. Through its 6 O, Os shares edges with 4 Tl. That count leaves out K.", "No moments survive from a start with parallel spins.", "The band gap is indirect, from Γ to the zone-boundary point k = (0.5, 0.5, 0). The least direct gap lies at Γ. Here k is in the reciprocal axes of the conventional cell.", "At its size, the gap in r²SCAN is typically 20 to 40% too narrow, by our tests, and can be under half the real one."]}, "run_times": {"relaxation_and_ground_state": ["The learned potential PET-MAD, first guess at the structure, which DFT may not use (11 atoms): 15 s on 4 vCPUs (AMD EPYC).", "Our DFT code, r²SCAN single point, 3 runs (11 atoms): from 14 s (48 k-points, spin-polarised) to 32 s (192 k-points) on 4 vCPUs (Intel Xeon), summing to 62 s.", "Our DFT code, r²SCAN relaxation (11 atoms, 96 k-points, 7 steps): 10 s on 16 vCPUs (Intel Xeon).", "Our DFT code, r²SCAN single point with band energies (11 atoms, 5×5×5 k-mesh, bands at 186 k-points): 23 s on 16 vCPUs (Intel Xeon).", "Our DFT code, r²SCAN single point with band energies (11 atoms, 5×5×5 k-mesh, bands at 47 k-points): 23 s on 4 vCPUs (Intel Xeon).", "Our DFT code, r²SCAN+SOC single point with band energies (11 atoms, 4×4×4 k-mesh, bands at 9 k-points): 8 s on 16 vCPUs (Intel Xeon).", "Together these used 18 vCPU-minutes."]}}